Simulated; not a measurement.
{"formula": "Hf2Ni2Cu", "space_group": "P4/mbm", "property": "Bader charges", "method": {"name": "r²SCAN, with Bader's analysis of the density", "program": "our DFT code", "known_error": "In our tests on over 100 crystals, our DFT code's and VASP's mean charges of an element differed by 0.01 e in the median, and by about 0.3 e at most, in perchlorates, where our DFT code's match a calculation with all the electrons."}, "notes": ["A Bader charge is not an oxidation state: in a salt it's usually smaller, and in an alloy it also counts how the atoms share the space.", "Our own script averages the atoms' charges, and gives any maximum of the density on a bond between two like atoms of a non-metal or metalloid to those atoms.", "Electrons between the atoms, as in an electride, count as an atom's unless the density has a maximum there.", "The values leave out spin–orbit coupling."], "values": {"mean_charges_e": {"Hf": 1.57, "Ni": -1.28, "Cu": -0.59}, "mean_basin_volumes_Å3": {"Hf": 13.7, "Ni": 16.1, "Cu": 16.7}}, "structure": {"cell": {"a": 6.832, "c": 3.266}, "sites": [["Hf", "4g", 0.1746, 0.6746, 0], ["Ni", "4h", 0.3737, 0.8737, 0.5], ["Cu", "2b", 0, 0, 0.5]], "relaxed_in": "r²SCAN", "starting_structure": "a calculated one from the Alexandria database"}, "ground_state": {"method": "r²SCAN", "program": "our DFT code", "energy_above_hull_meV_per_atom": 69, "magnetic_order": "none"}, "run_times": {"this_property": ["Our DFT code, r²SCAN single point with Bader charges (10 atoms, 550 k-points): 83 s on 4 vCPUs (Intel Xeon)."]}}